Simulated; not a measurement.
{"formula": "Ca2RhNbO6", "space_group": "P2_1/c", "property": "lattice thermal conductivity", "of": {"temperature_K": 300}, "method": {"name": "the phonons' Boltzmann equation with three-phonon, four-phonon and isotope scattering, and wave-like tunnelling between branches, on forces from r²SCAN", "program": "The DFT code, phono3py 4.13 and FourPhonon 1.3, with our own scripts for the force constants", "known_error": "In our test of r²SCAN near 300 K on 44 crystals that are bonded in three dimensions, it lay typically 13% above single crystals' measured values and 50% above polycrystals', and one in ten was off by a factor of 2."}, "notes": ["The crystal is taken as perfectly ordered, and any mixing of its elements on one kind of site, as in a solid solution, would usually lower the conductivity, and greatly if their masses differ widely.", "The conductivity is a mean over directions, for the perfect lattice as it is at 0 K, whether or not that survives to this temperature.", "The force constants were fitted to the forces in 70 randomly displaced supercells, with Born charges found by perturbation theory with r²SCAN.", "The strongest bonds set the cubic forces' share, which says little of a loosely held atom.", "The carriers' medians are weighted by the heat that each mode carries, and that of the free path needn't be the product of the other two. These medians follow whichever modes still carry the heat, so more scattering can raise them.", "Branches are counted from the lowest at each wavevector.", "The phonons' mesh has 315 wavevectors, and a listed mode's share of the heat is that of all its equivalent wavevectors together. The modes nearest Γ also stand for the longer waves that the mesh misses, so their shares, and those of the lowest frequencies, depend on the mesh.", "Tunnelling between branches is in the conductivity, and is left out of the shares of the heat and of the medians.", "An element's sites are numbered in the order in which the structure lists them.", "Wavevectors q are in the reciprocal axes of the conventional cell.", "The remaining notes are on the crystal's structure and ground state.", "In our tests on compounds of Rh, Ir, Pd, Pt or Au with oxygen or a halogen, the gap in r²SCAN was typically 30 to 50% narrower than HSE06's, which may itself be too wide."], "values": {"conductivity_W_per_m_K": 7.6, "conductivity_by_axis_W_per_m_K": {"a": 7.7, "b": 7.1, "c": 7.4}, "principal_conductivities_W_per_m_K": [7.1, 7.3, 8.3], "isotopically_pure_conductivity_W_per_m_K": 7.6, "conductivity_in_100_nm_grains_W_per_m_K": 5.1, "conductivity_by_axis_within_one_100_nm_grain_W_per_m_K": {"a": 5.3, "b": 4.9, "c": 5.0}, "frequency_below_which_heat_is_carried_in_100_nm_grains_cm-1": {"50%": 95, "90%": 276}, "percent_of_heat_by_the_lowest_three_branches_in_100_nm_grains": 61, "lattice_thermal_diffusivity_mm2_per_s": 2.7, "isochoric_heat_capacity_MJ_per_m3_K": 2.76, "heat_carriers": {"median_free_path_nm": 41, "median_speed_km_per_s": 3.7, "median_lifetime_ps": 9.4, "percent_of_heat_capacity_that_carries_half_the_heat": 0.61}, "frequency_below_which_heat_is_carried_cm-1": {"50%": 79, "90%": 224}, "percent_of_heat_by_frequency_cm-1": {"0 to 50": 20, "50 to 100": 48, "100 to 150": 14, "150 to 200": 6, "200 to 250": 4, "250 to 300": 2, "300 to 350": 2, "over 350": 4}, "percent_of_heat_by_branch": {"1": 26, "2": 22, "3": 25, "4": 3, "5": 4, "6": 1, "7 to 60": 20}, "modes_that_carry_the_most_heat": [{"branch": 3, "at": "q = (1/9, 0, 0)", "equivalent_wavevectors": 2, "frequency_cm-1": 60, "speed_km_per_s": 7.1, "lifetime_ps": 28, "percent_of_heat": 4.0}, {"branch": 3, "at": "q = (0, 1/7, 0)", "equivalent_wavevectors": 2, "frequency_cm-1": 64, "speed_km_per_s": 7.3, "lifetime_ps": 19, "percent_of_heat": 3.3}, {"branch": 3, "at": "q = (0, 1/7, 1/5)", "equivalent_wavevectors": 4, "frequency_cm-1": 90, "speed_km_per_s": 7.1, "lifetime_ps": 12, "percent_of_heat": 2.9}, {"branch": 3, "at": "q = (1/9, 0, −1/5)", "equivalent_wavevectors": 2, "frequency_cm-1": 56, "speed_km_per_s": 6.9, "lifetime_ps": 22, "percent_of_heat": 2.9}, {"branch": 3, "at": "q = (0, 0, 1/5)", "equivalent_wavevectors": 2, "frequency_cm-1": 69, "speed_km_per_s": 7.7, "lifetime_ps": 15, "percent_of_heat": 2.5}, {"branch": 3, "at": "q = (1/9, 1/7, 0)", "equivalent_wavevectors": 4, "frequency_cm-1": 90, "speed_km_per_s": 7.0, "lifetime_ps": 10, "percent_of_heat": 2.5}, {"branch": 3, "at": "q = (1/9, 1/7, −1/5)", "equivalent_wavevectors": 4, "frequency_cm-1": 91, "speed_km_per_s": 7.2, "lifetime_ps": 9.3, "percent_of_heat": 2.4}, {"branch": 1, "at": "q = (1/9, 0, −1/5)", "equivalent_wavevectors": 2, "frequency_cm-1": 33, "speed_km_per_s": 4.4, "lifetime_ps": 41, "percent_of_heat": 2.2}], "heat_capacity_weighted_anharmonic_linewidth_percent_of_frequency": 1.8, "cubic_forces_at_classical_thermal_displacements_percent_of_harmonic": 15, "four_phonon_percent_of_heat_carrying_phonons_scattering": 7, "tunnelling_percent_of_conductivity": 8}, "structure": {"cell": {"a": 5.419, "b": 5.578, "c": 9.404, "beta": 124.6}, "sites": [["Ca", "4e", 0.2341, 0.0534, 0.7476], ["Rh", "2a", 0, 0, 0], ["Nb", "2d", 0.5, 0, 0.5], ["O", "4e", 0.1598, 0.2, 0.455], ["O", "4e", 0.2523, 0.7093, 0.4504], ["O", "4e", 0.3456, 0.0276, 0.253]], "relaxed_in": "r²SCAN", "starting_structure": "a calculated one from the Alexandria database"}, "ground_state": {"method": "r²SCAN", "program": "dft", "energy_above_hull_meV_per_atom": 0, "magnetic_order": "none"}, "notes_on_the_results": {"notes": ["The direction of the lowest principal value lies along b.", "The conductivity would be 7% higher without four-phonon scattering, and unchanged in the relaxation-time approximation.", "Our own correction for the longest sound waves, which phono3py's mesh samples poorly, gives 16% of the conductivity.", "The grains' walls are taken to scatter every phonon. The conductivity in grains includes 0.60 W/(m K) of tunnelling, which was calculated again with the walls' scattering added to the modes' widths. The values by axis within one grain include tunnelling.", "Tunnelling isn't calculated again for the mean values without four-phonon scattering and with one isotope of each element, but is held at 0.59 W/(m K).", "By the fitted force constants, the lowest optical mode at Γ is 108 cm⁻¹, with 34% of its kinetic energy on Nb, 27% on Ca, 22% on O (11% on O1 and 10% on O2) and 18% on Rh; and the lowest mode of the waves that double the cell, at q = (0, 0, 1/2), is 74 cm⁻¹, with 29% of its kinetic energy on Nb, 25% on Rh, 25% on O (10% on O1) and 21% on Ca. A mode can be low because its atoms are heavy, so these shares needn't show which atom is held most loosely.", "A separate calculation of its harmonic spectrum, by frozen waves, found no imaginary mode at its own wavevectors."]}, "run_times": {"this_property": ["Drawing of randomly displaced supercells: 3 s on 4 vCPUs (AMD EPYC).", "r²SCAN single point, 74 runs: from 11 s (60 atoms, 12 k-points) to 55 s (100 atoms, 2×2×2 k-mesh) on 16 vCPUs (AMD EPYC), summing to 26 min.", "r²SCAN DFPT permittivity and Born charges with their ground state (20 atoms, 96 k-points, further k-points of its own for the field's response): 99 s on 16 vCPUs (AMD EPYC).", "phono3py and FourPhonon, phonon Boltzmann transport with three-phonon scattering and randomly sampled four-phonon processes, after a fit of force constants to given forces (20 atoms, 315 three-phonon q-points): 4.8 min on 16 vCPUs (AMD EPYC).", "Together these used 8.6 vCPU-hours."]}}